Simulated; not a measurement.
{"material": "amorphous SiO₂/largely crystalline HfO₂ with an oxide layer of 75% Cs and 25% Ga", "family": "dipole layers between amorphous silica and largely crystalline hafnia", "design": {"dopant": "Ga", "codopant": "Cs", "share": 75}, "added_cations_1e14_per_cm2": {"Cs": 5.44, "Ga": 1.81}, "method": "Learned potentials made this structure. NEP89 quenched the two films, and PET-MAD relaxed them, and then, with every mass set to 25 u, melted the middle of the stack at 5000 K, held it at 3200 K for 4.5 ps, cooled it to 1400 K in 9 ps and then to 100 K, and relaxed it. r²SCAN at 500 eV (PAW, Γ point, dipole correction) then relaxed it for up to 12 steps, towards 0.12 eV/Å. Atoms tagged 0 stayed where the potentials put them, and those tagged 2 moved as one body. The undoped stacks' and crystalline oxides' values were calculated beforehand in the DFT code, with the same PAW files. A threshold shift is the vacuum step of a blank, which is the same stack with a layer of HfO₂, less this stack's.", "check_against_measurements": "This method missed its check: for six elements, differences between mean shifts were 0.32 V off, where 0.25 was allowed and predicting no change gives 0.44. That supports a large change's direction, and not its size. The other quantities are unchecked. No measured shift was compared for Cs. No measured shift was compared for Ga.", "limits": "There is no silicon channel, gate metal or fixed charge, and the layer was put at the interface by hand. The potentials have no explicit long-range electrostatics. PET-MAD's energies favour large dipoles more than r²SCAN's do, so it probably exaggerates differences between layers. The slab's free faces can set its gap. The melt's height is fixed by an assumed volume for each oxide, which the added thickness mostly repeats.", "note": "This is one small glass. Its step scatters from glass to glass by 0.6 to 1.2 V, depending on the layer, so only the mean of many is a prediction. A state's shares are as the DFT code divides it among the atoms, and another division would give other shares.", "zero_of_the_shifts": "The blank only adds HfO₂ to HfO₂, which should shift nothing, yet its vacuum step lies 0.26 ± 0.05 V from that of the stack with no layer, for an unknown cause. So the zero of these shifts is unsure by about that much, and those from the blank were mostly more negative than the measured ones.", "threshold_shift_of_all_cells_V": {"mean": -1.679, "standard_error": 0.126, "cells": 123, "mean_from_the_stack_with_no_layer": -1.419}, "r2SCAN": {"vacuum_step_hafnia_less_silica_eV": 0.149, "slab_gap_eV": 4.017, "highest_filled_state_shares": {"Si": 0.0, "O": 0.95, "Hf": 0.05, "Ga": 0.0, "Cs": 0.0}, "lowest_empty_state_shares": {"Si": 0.24, "O": 0.67, "Hf": 0.01, "Ga": 0.0, "Cs": 0.08}, "threshold_shift_V": -1.776, "largest_force_left_eV_per_angstrom": 0.141, "dopants": {"Cs": {"effective_coordination_number": 5.47, "oxygen_bond_angstrom": 3.071, "share_of_its_oxygens_on_Si": 0.36, "share_of_its_oxygens_on_Hf": 0.72}, "Ga": {"effective_coordination_number": 3.96, "oxygen_bond_angstrom": 1.834, "share_of_its_oxygens_on_Si": 0.12, "share_of_its_oxygens_on_Hf": 0.88}}, "Si_O_Si_bridges": 46, "oxygens_on_one_Si": 4, "O_O_bonds": 0}, "structure_from_the_learned_potentials": {"cell_angstrom": [10.5, 10.5, 30.0], "elements": "Si Si O O Si O O Si O Si Si Si O O O O Si Si O O O O Si O O O O O Si O Si O O O O O Si O Si O Si O O O O O O O O O Si O Si Si Si Si O Si O O O O O Si Si O O O O O O Si O O O O O O Hf O O O O O Hf O O Hf O Hf O O Hf O O O Hf Hf O Hf Hf O O Hf O O O O Hf Hf O Hf Hf Hf O O O O Hf O O O O O O O Hf O Hf Hf O O Hf O O O O Hf Hf Hf O Hf O O Ga Cs Cs Cs Cs Cs O O O O O O Ga Cs", "tags": "10011110111001011101001010100101101010011100011111101000111000010011101011221221211222222111112112122221121222212121111222111111212221212121112211111111111111", "positions_angstrom": [[7.208, 4.578, 13.022], [10.06, 7.42, 6.309], [2.42, 7.739, 7.448], [3.716, 8.217, 9.804], [10.496, 10.454, 13.493], [0.646, 3.466, 9.455], [6.3, 5.784, 9.993], [6.4, 3.985, 6.855], [5.61, 10.466, 10.793], [2.276, 1.385, 12.047], [8.257, 2.46, 11.461], [7.18, 6.887, 6.003], [9.618, 8.591, 7.361], [3.828, 1.138, 12.436], [2.889, 2.609, 8.372], [0.705, 9.197, 9.63], [0.608, 3.466, 11.063], [7.555, 4.844, 9.519], [6.654, 5.325, 5.913], [0.357, 4.999, 11.54], [2.307, 5.9, 5.652], [6.117, 7.909, 5.272], [5.065, 5.284, 10.949], [0.992, 3.598, 6.846], [4.172, 4.299, 10.02], [8.722, 7.001, 5.443], [9.958, 7.404, 11.257], [6.251, 1.048, 8.419], [8.091, 9.01, 7.726], [5.751, 4.586, 12.223], [3.432, 8.661, 8.298], [1.989, 0.655, 10.628], [1.321, 0.921, 13.259], [0.709, 1.144, 8.293], [7.633, 3.525, 10.424], [4.889, 4.062, 7.425], [9.539, 5.864, 11.162], [2.571, 5.163, 8.126], [4.986, 8.916, 5.897], [1.936, 8.025, 11.726], [1.514, 0.05, 9.198], [10.335, 9.744, 12.021], [0.806, 8.001, 5.405], [0.138, 6.085, 7.07], [6.625, 2.439, 6.274], [6.039, 0.183, 13.536], [7.858, 1.055, 10.787], [8.374, 5.495, 12.224], [9.872, 2.542, 11.531], [8.95, 5.646, 9.681], [3.528, 7.954, 11.37], [2.778, 10.134, 8.29], [0.52, 8.615, 11.135], [1.266, 2.675, 8.18], [3.678, 4.028, 8.492], [6.469, 0.862, 6.795], [4.152, 6.474, 11.601], [5.0, 10.5, 12.328], [7.655, 2.977, 12.888], [7.447, 4.266, 8.055], [7.717, 10.283, 6.738], [4.834, 8.659, 7.503], [3.55, 8.438, 5.211], [6.834, 0.299, 9.773], [1.484, 5.181, 6.9], [7.299, 7.582, 7.488], [1.968, 2.967, 11.782], [7.692, 9.502, 9.239], [9.088, 0.631, 13.831], [5.354, 0.035, 5.87], [4.292, 8.993, 12.36], [2.321, 7.546, 5.833], [2.61, 9.11, 18.804], [8.126, 3.402, 18.784], [3.608, 4.382, 24.738], [6.053, 7.877, 24.786], [7.832, 0.951, 21.218], [6.373, 6.125, 22.974], [7.49, 0.877, 23.254], [10.123, 4.313, 20.858], [3.652, 6.122, 22.778], [0.022, 2.296, 19.496], [2.316, 7.818, 21.134], [8.907, 9.624, 22.777], [7.49, 4.376, 23.26], [8.861, 7.877, 24.735], [3.607, 0.878, 24.729], [2.241, 7.874, 23.256], [6.048, 0.872, 24.779], [0.963, 4.233, 19.236], [2.799, 0.915, 21.042], [2.624, 3.084, 18.935], [8.657, 9.751, 20.419], [4.812, 4.603, 20.461], [8.854, 0.879, 24.73], [5.031, 10.286, 19.629], [1.048, 7.84, 18.938], [10.155, 6.124, 24.363], [7.891, 7.884, 21.165], [2.242, 4.376, 23.26], [4.906, 9.622, 24.357], [6.372, 2.627, 22.972], [1.127, 9.625, 22.976], [6.298, 4.302, 19.095], [10.392, 9.119, 19.949], [6.052, 4.372, 24.789], [7.039, 5.201, 14.433], [8.9, 2.63, 22.778], [4.904, 6.123, 24.365], [2.238, 0.877, 23.258], [3.651, 2.633, 22.779], [8.862, 5.899, 20.681], [7.493, 7.874, 23.259], [3.702, 2.736, 20.487], [1.122, 6.124, 22.969], [10.226, 6.26, 19.297], [5.615, 4.985, 17.498], [7.597, 4.298, 21.147], [8.878, 2.664, 20.571], [8.859, 4.382, 24.735], [3.654, 9.622, 22.773], [1.121, 2.625, 22.968], [8.462, 0.825, 18.894], [0.012, 0.636, 16.821], [2.364, 4.343, 21.144], [0.405, 8.06, 17.085], [9.553, 2.171, 17.582], [8.279, 9.375, 15.836], [10.154, 9.624, 24.365], [3.438, 6.09, 20.63], [0.803, 7.872, 24.785], [0.797, 0.877, 24.787], [4.903, 2.625, 24.364], [4.78, 7.641, 20.287], [0.802, 4.373, 24.786], [2.284, 6.058, 18.979], [3.61, 7.876, 24.728], [3.482, 9.547, 20.52], [10.152, 2.625, 24.362], [7.468, 0.521, 15.166], [5.451, 2.351, 19.256], [6.424, 0.64, 18.544], [6.377, 9.623, 22.966], [8.9, 6.127, 22.777], [6.51, 7.728, 19.875], [2.763, 0.89, 17.064], [7.521, 8.214, 12.888], [5.061, 3.356, 15.405], [4.829, 7.756, 16.94], [1.24, 6.436, 14.55], [0.405, 9.298, 14.543], [5.956, 0.387, 16.661], [7.258, 9.153, 19.008], [0.187, 3.866, 17.416], [7.296, 6.164, 19.337], [8.056, 2.071, 16.201], [10.102, 9.466, 16.238], [8.548, 5.961, 16.691]]}, "structure_after_r2SCAN": {"cell_angstrom": [10.5, 10.5, 30.0], "elements": "Si Si O O Si O O Si O Si Si Si O O O O Si Si O O O O Si O O O O O Si O Si O O O O O Si O Si O Si O O O O O O O O O Si O Si Si Si Si O Si O O O O O Si Si O O O O O O Si O O O O O O Hf O O O O O Hf O O Hf O Hf O O Hf O O O Hf Hf O Hf Hf O O Hf O O O O Hf Hf O Hf Hf Hf O O O O Hf O O O O O O O Hf O Hf Hf O O Hf O O O O Hf Hf Hf O Hf O O Ga Cs Cs Cs Cs Cs O O O O O O Ga Cs", "tags": "10011110111001011101001010100101101010011100011111101000111000010011101011221221211222222111112112122221121222212121111222111111212221212121112211111111111111", "positions_angstrom": [[7.207, 4.548, 12.994], [10.06, 7.42, 6.309], [2.42, 7.739, 7.448], [3.716, 8.182, 9.785], [10.438, 10.467, 13.503], [0.652, 3.473, 9.446], [6.303, 5.762, 9.975], [6.4, 3.985, 6.855], [5.568, 10.486, 10.75], [2.231, 1.382, 12.048], [8.272, 2.432, 11.456], [7.18, 6.887, 6.003], [9.618, 8.591, 7.361], [3.78, 1.114, 12.425], [2.889, 2.609, 8.372], [0.687, 9.195, 9.628], [0.607, 3.478, 11.055], [7.568, 4.827, 9.527], [6.654, 5.325, 5.913], [0.351, 5.009, 11.51], [2.307, 5.9, 5.652], [6.117, 7.909, 5.272], [5.073, 5.265, 10.936], [0.992, 3.598, 6.846], [4.174, 4.281, 10.01], [8.722, 7.001, 5.443], [9.912, 7.419, 11.227], [6.251, 1.048, 8.419], [8.091, 9.01, 7.726], [5.755, 4.528, 12.183], [3.432, 8.661, 8.298], [1.964, 0.654, 10.624], [1.262, 0.955, 13.263], [0.709, 1.144, 8.293], [7.658, 3.493, 10.401], [4.889, 4.062, 7.425], [9.532, 5.873, 11.155], [2.571, 5.163, 8.126], [4.986, 8.916, 5.897], [1.923, 7.991, 11.681], [1.502, 0.041, 9.201], [10.355, 9.734, 12.036], [0.806, 8.001, 5.405], [0.138, 6.085, 7.07], [6.625, 2.439, 6.274], [5.994, 0.185, 13.465], [7.861, 1.034, 10.772], [8.354, 5.473, 12.19], [9.886, 2.527, 11.51], [8.956, 5.638, 9.664], [3.509, 7.914, 11.354], [2.778, 10.134, 8.29], [0.508, 8.6, 11.14], [1.266, 2.675, 8.18], [3.678, 4.028, 8.492], [6.469, 0.862, 6.795], [4.16, 6.45, 11.58], [4.951, 10.484, 12.276], [7.661, 2.956, 12.87], [7.447, 4.266, 8.055], [7.717, 10.283, 6.738], [4.834, 8.659, 7.503], [3.55, 8.438, 5.211], [6.824, 0.29, 9.772], [1.484, 5.181, 6.9], [7.299, 7.582, 7.488], [1.967, 2.971, 11.772], [7.679, 9.495, 9.227], [9.002, 0.63, 13.755], [5.354, 0.035, 5.87], [4.273, 8.975, 12.316], [2.321, 7.546, 5.833], [2.078, 9.19, 18.706], [7.521, 3.32, 18.65], [3.032, 4.427, 24.629], [5.478, 7.921, 24.676], [7.192, 0.994, 21.072], [5.797, 6.169, 22.864], [6.914, 0.921, 23.144], [9.53, 4.364, 20.819], [3.076, 6.166, 22.668], [-0.497, 2.386, 19.482], [1.773, 7.868, 21.001], [8.331, 9.669, 22.667], [6.915, 4.42, 23.15], [8.285, 7.922, 24.625], [3.031, 0.922, 24.619], [1.666, 7.918, 23.146], [5.472, 0.917, 24.669], [0.436, 4.292, 19.26], [2.306, 0.955, 20.914], [2.087, 3.122, 18.85], [8.145, 9.791, 20.358], [4.279, 4.659, 20.328], [8.279, 0.923, 24.621], [4.487, 10.298, 19.361], [0.562, 7.884, 18.986], [9.579, 6.169, 24.253], [7.331, 7.924, 21.062], [1.666, 4.42, 23.15], [4.331, 9.667, 24.248], [5.796, 2.671, 22.862], [0.551, 9.67, 22.866], [5.742, 4.338, 18.946], [9.879, 9.143, 19.965], [5.476, 4.416, 24.68], [6.993, 5.167, 14.396], [8.325, 2.674, 22.668], [4.328, 6.168, 24.256], [1.662, 0.921, 23.148], [3.076, 2.677, 22.67], [8.29, 5.949, 20.598], [6.917, 7.919, 23.15], [3.176, 2.78, 20.382], [0.547, 6.169, 22.859], [9.719, 6.296, 19.275], [5.024, 5.019, 17.35], [7.023, 4.341, 21.014], [8.3, 2.709, 20.486], [8.283, 4.427, 24.626], [3.079, 9.667, 22.664], [0.546, 2.67, 22.859], [8.067, 0.811, 18.807], [-0.288, 0.707, 16.812], [1.812, 4.406, 21.036], [-0.022, 8.047, 17.104], [9.162, 2.206, 17.532], [8.08, 9.424, 15.769], [9.578, 9.668, 24.255], [2.936, 6.136, 20.545], [0.228, 7.917, 24.676], [0.222, 0.921, 24.677], [4.328, 2.67, 24.255], [4.257, 7.699, 20.203], [0.226, 4.417, 24.676], [1.79, 6.099, 18.886], [3.035, 7.92, 24.618], [2.994, 9.607, 20.394], [9.577, 2.67, 24.253], [7.322, 0.583, 15.089], [4.908, 2.391, 19.188], [6.006, 0.73, 18.5], [5.802, 9.668, 22.856], [8.325, 6.171, 22.667], [5.979, 7.795, 19.756], [2.476, 0.987, 16.928], [7.539, 8.162, 13.04], [4.907, 3.346, 15.181], [4.224, 7.919, 16.899], [1.079, 5.686, 15.649], [0.333, 9.368, 14.607], [5.762, 0.543, 16.567], [6.761, 9.21, 18.919], [-0.285, 3.953, 17.386], [6.729, 6.204, 19.226], [7.871, 2.207, 15.98], [9.888, 9.518, 16.215], [8.027, 6.291, 16.688]]}, "run_times": ["melt and quench of 2 cells with the learned potential PET-MAD, 64 runs (158 atoms): 3,193 to 6,081 s each on 4 vCPUs (AMD EPYC).", "r²SCAN relaxation, 125 runs (158 atoms): 126 to 1,366 s each on 16 vCPUs (AMD EPYC, Intel Xeon).", "HSE06 single point, 4 runs (158 atoms): 643 to 978 s each on 16 vCPUs (AMD EPYC, Intel Xeon)."]}